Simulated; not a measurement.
{"material": "amorphous SiO₂/largely crystalline HfO₂ with an oxide layer of 75% Ta and 25% Zr", "family": "dipole layers between amorphous silica and largely crystalline hafnia", "design": {"dopant": "Zr", "codopant": "Ta", "share": 75}, "added_cations_1e14_per_cm2": {"Ta": 5.44, "Zr": 1.81}, "method": "Learned potentials made this structure. NEP89 quenched the two films, and PET-MAD relaxed them, and then, with every mass set to 25 u, melted the middle of the stack at 5000 K, held it at 3200 K for 4.5 ps, cooled it to 1400 K in 9 ps and then to 100 K, and relaxed it. r²SCAN at 500 eV (PAW, Γ point, dipole correction) then relaxed it for up to 12 steps, towards 0.12 eV/Å. Atoms tagged 0 stayed where the potentials put them, and those tagged 2 moved as one body. The undoped stacks' and crystalline oxides' values were calculated beforehand in the DFT code, with the same PAW files. A threshold shift is the vacuum step of a blank, which is the same stack with a layer of HfO₂, less this stack's.", "check_against_measurements": "This method missed its check: for six elements, differences between mean shifts were 0.32 V off, where 0.25 was allowed and predicting no change gives 0.44. That supports a large change's direction, and not its size. The other quantities are unchecked. No measured shift was compared for Zr.", "limits": "There is no silicon channel, gate metal or fixed charge, and the layer was put at the interface by hand. The potentials have no explicit long-range electrostatics. PET-MAD's energies favour large dipoles more than r²SCAN's do, so it probably exaggerates differences between layers. The slab's free faces can set its gap. The melt's height is fixed by an assumed volume for each oxide, which the added thickness mostly repeats.", "note": "This is one small glass. Its step scatters from glass to glass by 0.6 to 1.2 V, depending on the layer, so only the mean of many is a prediction. A state's shares are as the DFT code divides it among the atoms, and another division would give other shares.", "zero_of_the_shifts": "The blank only adds HfO₂ to HfO₂, which should shift nothing, yet its vacuum step lies 0.26 ± 0.05 V from that of the stack with no layer, for an unknown cause. So the zero of these shifts is unsure by about that much, and those from the blank were mostly more negative than the measured ones. This layer's mean shift is negative from the blank and positive from the stack with no layer, so the calculation doesn't show which way it moves a threshold.", "threshold_shift_of_all_cells_V": {"mean": -0.092, "standard_error": 0.071, "cells": 126, "mean_from_the_stack_with_no_layer": 0.18}, "r2SCAN": {"vacuum_step_hafnia_less_silica_eV": -1.189, "slab_gap_eV": 3.606, "highest_filled_state_shares": {"O": 0.95, "Si": 0.0, "Hf": 0.05, "Ta": 0.0, "Zr": 0.0}, "lowest_empty_state_shares": {"O": 0.35, "Si": 0.01, "Hf": 0.09, "Ta": 0.46, "Zr": 0.09}, "threshold_shift_V": -0.311, "largest_force_left_eV_per_angstrom": 0.09, "dopants": {"Ta": {"effective_coordination_number": 4.89, "oxygen_bond_angstrom": 1.931, "share_of_its_oxygens_on_Si": 0.36, "share_of_its_oxygens_on_Hf": 0.4}, "Zr": {"effective_coordination_number": 4.77, "oxygen_bond_angstrom": 2.04, "share_of_its_oxygens_on_Si": 0.67, "share_of_its_oxygens_on_Hf": 0.0}}, "Si_O_Si_bridges": 40, "oxygens_on_one_Si": 16, "O_O_bonds": 0}, "structure_from_the_learned_potentials": {"cell_angstrom": [10.5, 10.5, 30.0], "elements": "O Si O O O O Si O O O Si O O O Si O O Si O Si O Si O O O Si O Si Si O Si Si O O O O Si O O O O O Si O O O O O Si Si Si Si O O O O O O O O Si O O Si Si Si O O Si O Si O O Hf O Hf Hf Hf Hf O Hf O Hf Hf O O Hf O Hf O Hf O Hf O O Hf O O O Hf O Hf O O O O O O O O O O Hf O O O O O O O O O O O Hf Hf Hf O Hf O O Hf O O O O Hf O Hf O Hf O O O Ta O Ta O O O Zr O O O O Ta O O O O O Ta O O Zr O O Ta O O Ta", "tags": "010100001001101001000101011101000010001111011110110101011011111010010011112211221221121212112222111112212221122121222111122212211112121112222121111111111111111111111111111", "positions_angstrom": [[2.121, 7.28, 5.375], [6.958, 8.395, 9.94], [10.264, 1.556, 8.11], [3.064, 2.31, 12.152], [2.691, 8.242, 7.864], [8.355, 8.876, 6.93], [4.831, 10.38, 6.259], [0.05, 10.174, 6.149], [4.316, 0.922, 14.015], [6.27, 8.581, 8.498], [0.687, 0.964, 6.886], [10.383, 8.094, 12.056], [1.409, 2.606, 10.073], [10.127, 7.461, 5.746], [9.099, 7.395, 11.406], [0.096, 8.623, 8.162], [5.405, 4.219, 6.525], [5.151, 6.063, 10.251], [1.073, 3.748, 7.715], [0.381, 2.865, 8.869], [3.674, 9.359, 5.68], [9.085, 4.221, 10.936], [3.021, 3.514, 5.852], [6.343, 7.068, 10.6], [0.8, 4.905, 5.391], [4.515, 1.949, 12.771], [5.474, 3.186, 13.175], [2.45, 7.178, 11.21], [0.868, 6.426, 5.959], [3.768, 6.835, 10.374], [1.425, 3.586, 6.14], [3.498, 0.993, 8.481], [4.831, 1.484, 5.785], [4.603, 10.494, 7.851], [6.556, 9.712, 10.725], [6.742, 6.724, 6.768], [9.913, 8.779, 6.7], [4.023, 2.496, 8.084], [2.573, 8.586, 11.994], [3.138, 0.732, 10.036], [8.076, 1.043, 11.891], [9.247, 5.822, 11.129], [6.857, 8.356, 7.012], [1.565, 4.519, 14.437], [9.365, 5.323, 14.986], [9.614, 3.71, 9.49], [5.212, 4.954, 11.415], [1.055, 6.288, 7.578], [2.115, 5.948, 13.938], [6.358, 4.253, 12.305], [1.317, 7.613, 8.468], [8.053, 4.435, 14.671], [0.813, 2.128, 5.737], [8.562, 8.147, 10.058], [2.126, 0.716, 7.629], [3.527, 6.287, 14.651], [0.999, 0.683, 11.842], [6.137, 9.443, 6.016], [7.515, 3.822, 11.228], [1.335, 7.242, 10.026], [3.97, 7.195, 15.948], [9.992, 3.441, 12.025], [0.996, 7.046, 14.473], [5.452, 5.758, 7.138], [6.651, 0.321, 11.849], [3.242, 7.932, 6.347], [4.287, 6.706, 6.532], [2.174, 6.02, 12.323], [4.372, 2.923, 6.54], [5.309, 5.519, 8.745], [2.149, 1.559, 11.042], [7.157, 5.067, 13.476], [4.99, 2.33, 19.248], [8.125, 5.831, 19.08], [2.613, 3.403, 22.604], [4.363, 4.817, 23.09], [4.314, 5.767, 19.074], [6.123, 3.483, 20.4], [4.363, 10.064, 23.103], [6.117, 5.929, 22.809], [6.148, 8.854, 20.404], [9.612, 3.399, 22.608], [0.863, 4.815, 23.09], [2.871, 8.542, 20.43], [2.084, 1.696, 19.635], [2.613, 0.677, 22.807], [9.462, 8.406, 20.594], [4.362, 8.69, 24.575], [9.453, 3.281, 20.575], [7.859, 3.442, 24.562], [0.842, 0.264, 19.179], [6.47, 10.094, 13.354], [9.614, 2.148, 24.192], [2.612, 8.651, 22.62], [4.359, 3.445, 24.56], [0.864, 10.063, 23.103], [9.857, 1.544, 19.66], [8.804, 7.87, 15.178], [10.143, 6.792, 19.761], [3.271, 2.446, 18.359], [4.724, 7.567, 19.877], [7.865, 4.815, 23.093], [0.862, 6.249, 24.62], [7.924, 4.658, 20.936], [4.364, 1.006, 24.62], [6.11, 3.405, 22.606], [6.11, 8.652, 22.62], [7.08, 9.464, 15.642], [7.637, 2.086, 20.761], [0.864, 1.005, 24.622], [0.866, 3.444, 24.56], [7.292, 4.144, 16.073], [2.613, 7.396, 24.199], [0.686, 4.39, 20.914], [7.868, 6.249, 24.623], [9.613, 0.672, 22.812], [6.115, 0.677, 22.809], [6.267, 5.039, 18.958], [4.634, 6.346, 17.137], [6.841, 9.599, 18.624], [0.874, 9.479, 20.884], [9.614, 5.927, 22.805], [9.611, 8.648, 22.618], [4.363, 6.25, 24.619], [8.502, 8.989, 17.109], [7.862, 10.062, 23.105], [6.113, 2.153, 24.19], [8.45, 2.836, 14.308], [0.992, 5.36, 19.188], [8.561, 6.952, 17.478], [3.839, 0.123, 16.634], [2.614, 2.154, 24.189], [4.402, 9.826, 20.958], [2.612, 5.929, 22.804], [2.391, 9.438, 18.731], [0.722, 5.561, 17.096], [8.011, 0.742, 19.264], [7.863, 1.004, 24.625], [9.615, 7.395, 24.199], [0.863, 8.69, 24.575], [6.115, 7.398, 24.201], [4.581, 4.734, 20.9], [7.858, 8.689, 24.576], [2.453, 2.694, 16.508], [5.268, 10.422, 15.334], [7.948, 7.76, 12.56], [0.93, 3.149, 15.598], [1.867, 9.76, 14.733], [2.416, 6.685, 19.753], [9.525, 10.145, 13.698], [1.063, 9.419, 12.941], [6.317, 1.404, 15.902], [7.451, 2.55, 18.323], [0.643, 1.861, 14.348], [2.824, 4.353, 18.669], [10.32, 6.732, 15.968], [5.372, 1.242, 11.598], [4.747, 8.512, 15.338], [9.561, 4.419, 18.9], [8.584, 0.571, 17.136], [0.987, 0.496, 17.218], [7.922, 2.346, 16.56], [0.082, 8.535, 16.716], [9.831, 2.928, 16.575], [9.609, 1.787, 12.964], [9.484, 9.566, 18.951], [2.609, 7.79, 16.631], [2.118, 9.635, 16.566], [7.9, 9.915, 20.994], [7.652, 7.407, 20.305], [8.06, 9.022, 13.935]]}, "structure_after_r2SCAN": {"cell_angstrom": [10.5, 10.5, 30.0], "elements": "O Si O O O O Si O O O Si O O O Si O O Si O Si O Si O O O Si O Si Si O Si Si O O O O Si O O O O O Si O O O O O Si Si Si Si O O O O O O O O Si O O Si Si Si O O Si O Si O O Hf O Hf Hf Hf Hf O Hf O Hf Hf O O Hf O Hf O Hf O Hf O O Hf O O O Hf O Hf O O O O O O O O O O Hf O O O O O O O O O O O Hf Hf Hf O Hf O O Hf O O O O Hf O Hf O Hf O O O Ta O Ta O O O Zr O O O O Ta O O O O O Ta O O Zr O O Ta O O Ta", "tags": "010100001001101001000101011101000010001111011110110101011011111010010011112211221221121212112222111112212221122121222111122212211112121112222121111111111111111111111111111", "positions_angstrom": [[2.121, 7.28, 5.375], [7.002, 8.413, 9.932], [10.264, 1.556, 8.11], [3.154, 2.33, 12.128], [2.691, 8.242, 7.864], [8.355, 8.876, 6.93], [4.831, 10.38, 6.259], [0.05, 10.174, 6.149], [4.439, 0.973, 14.025], [6.27, 8.581, 8.498], [0.687, 0.964, 6.886], [10.444, 8.161, 12.045], [1.427, 2.592, 10.062], [10.127, 7.461, 5.746], [9.16, 7.444, 11.408], [0.096, 8.623, 8.162], [5.405, 4.219, 6.525], [5.199, 6.089, 10.249], [1.073, 3.748, 7.715], [0.381, 2.865, 8.869], [3.674, 9.359, 5.68], [9.153, 4.269, 10.954], [3.021, 3.514, 5.852], [6.418, 7.068, 10.581], [0.8, 4.905, 5.391], [4.606, 1.979, 12.76], [5.546, 3.225, 13.177], [2.517, 7.23, 11.197], [0.868, 6.426, 5.959], [3.842, 6.906, 10.368], [1.425, 3.586, 6.14], [3.498, 0.993, 8.481], [4.831, 1.484, 5.785], [4.603, 10.494, 7.851], [6.637, 9.725, 10.749], [6.742, 6.724, 6.768], [9.913, 8.779, 6.7], [4.023, 2.496, 8.084], [2.633, 8.642, 11.98], [3.17, 0.728, 10.04], [8.183, 1.099, 11.871], [9.33, 5.869, 11.13], [6.857, 8.356, 7.012], [1.697, 4.578, 14.419], [9.452, 5.384, 15.011], [9.637, 3.729, 9.501], [5.274, 4.999, 11.432], [1.055, 6.288, 7.578], [2.245, 6.013, 13.934], [6.423, 4.313, 12.336], [1.317, 7.613, 8.468], [8.143, 4.476, 14.7], [0.813, 2.128, 5.737], [8.609, 8.17, 10.048], [2.126, 0.716, 7.629], [3.677, 6.329, 14.627], [1.078, 0.715, 11.881], [6.137, 9.443, 6.016], [7.587, 3.888, 11.268], [1.382, 7.26, 10.028], [4.164, 7.212, 15.93], [10.08, 3.498, 12.031], [1.126, 7.106, 14.471], [5.452, 5.758, 7.138], [6.763, 0.362, 11.848], [3.242, 7.932, 6.347], [4.287, 6.706, 6.532], [2.276, 6.075, 12.318], [4.372, 2.923, 6.54], [5.309, 5.519, 8.745], [2.203, 1.581, 11.043], [7.216, 5.111, 13.526], [5.258, 2.398, 19.237], [8.458, 5.848, 19.116], [2.951, 3.397, 22.619], [4.701, 4.811, 23.104], [4.63, 5.78, 19.052], [6.435, 3.508, 20.393], [4.7, 10.059, 23.118], [6.455, 5.923, 22.824], [6.466, 8.834, 20.432], [9.95, 3.394, 22.623], [1.2, 4.809, 23.104], [3.194, 8.549, 20.429], [2.388, 1.741, 19.567], [2.95, 0.671, 22.822], [9.791, 8.427, 20.6], [4.7, 8.685, 24.59], [9.783, 3.298, 20.598], [8.197, 3.436, 24.577], [1.15, 0.278, 19.204], [6.616, 10.168, 13.375], [9.952, 2.143, 24.206], [2.95, 8.645, 22.634], [4.697, 3.439, 24.575], [1.202, 10.057, 23.118], [10.163, 1.56, 19.68], [9.023, 7.971, 15.203], [10.469, 6.816, 19.751], [3.57, 2.464, 18.287], [5.04, 7.591, 19.829], [8.203, 4.809, 23.108], [1.2, 6.243, 24.635], [8.253, 4.668, 20.947], [4.701, 1.0, 24.635], [6.448, 3.399, 22.62], [6.448, 8.647, 22.635], [7.244, 9.495, 15.664], [7.951, 2.104, 20.785], [1.201, 0.999, 24.636], [1.204, 3.438, 24.575], [7.408, 4.161, 16.109], [2.951, 7.39, 24.214], [1.022, 4.407, 20.907], [8.206, 6.243, 24.638], [9.95, 0.666, 22.827], [6.453, 0.672, 22.824], [6.594, 5.084, 18.964], [4.883, 6.369, 17.095], [7.156, 9.592, 18.655], [1.196, 9.496, 20.904], [9.952, 5.921, 22.82], [9.949, 8.643, 22.633], [4.701, 6.244, 24.634], [8.724, 9.043, 17.123], [8.199, 10.057, 23.12], [6.451, 2.147, 24.205], [8.551, 2.893, 14.307], [1.318, 5.369, 19.185], [8.848, 6.972, 17.488], [4.019, 0.164, 16.641], [2.952, 2.148, 24.204], [4.731, 9.815, 20.972], [2.95, 5.924, 22.819], [2.668, 9.434, 18.737], [0.935, 5.53, 17.063], [8.322, 0.763, 19.305], [8.201, 0.998, 24.64], [9.952, 7.39, 24.214], [1.201, 8.685, 24.59], [6.453, 7.392, 24.216], [4.913, 4.763, 20.898], [8.196, 8.683, 24.591], [2.596, 2.739, 16.488], [5.429, 10.467, 15.32], [8.026, 7.787, 12.582], [1.075, 3.231, 15.609], [2.04, 9.788, 14.738], [2.741, 6.688, 19.764], [9.625, 10.218, 13.716], [1.153, 9.443, 12.981], [6.468, 1.425, 15.954], [7.694, 2.586, 18.375], [0.753, 1.944, 14.358], [3.136, 4.376, 18.63], [10.481, 6.741, 16.008], [5.471, 1.271, 11.596], [4.908, 8.55, 15.317], [9.878, 4.425, 18.92], [8.792, 0.605, 17.143], [1.191, 0.48, 17.241], [8.088, 2.381, 16.602], [0.321, 8.541, 16.727], [9.966, 2.983, 16.573], [9.72, 1.841, 12.975], [9.788, 9.588, 18.954], [2.811, 7.779, 16.651], [2.309, 9.626, 16.567], [8.226, 9.928, 21.006], [7.988, 7.415, 20.339], [8.188, 9.055, 13.956]]}, "run_times": ["melt and quench of 2 cells with the learned potential PET-MAD, 64 runs (171 atoms): 2,105 to 7,622 s each on 4 vCPUs (AMD EPYC, Intel Xeon).", "r²SCAN relaxation, 127 runs (171 atoms): 131 to 678 s each on 16 vCPUs (AMD EPYC, Intel Xeon).", "HSE06 single point, 4 runs (171 atoms): 549 to 724 s each on 16 vCPUs (AMD EPYC)."]}